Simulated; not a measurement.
{"title": "A matched pair for the selective deposition of SiO₂: SiH₂(NEt₂)₂, with SiMe₃(NMe₂) as the inhibitor, on W(110) and on Si₃N₄", "precursor": "SiH₂(NEt₂)₂ [bis(diethylamino)silane]", "inhibitor": "SiMe₃(NMe₂) [(dimethylamino)trimethylsilane]", "co-reactant": "H₂O [water]", "series": ["Selective deposition: each precursor, after SiMe₃(NMe₂) [(dimethylamino)trimethylsilane], on two surfaces. The first is bare W(110), and the second is amorphous Si₃N₄ with 4.3 NH₂ and 4.3 NH per nm²"], "method": "Plane-wave PAW DFT, on periodic slabs. Learned potentials quenched any glass and proposed the poses and paths, and r²SCAN+rVV10 refined the lowest, so it gives the structures, bond lengths and charges. The other functionals' energies are single points on those structures, with hybrids only where the slab has a gap. A lower pose or path may exist, and only a few sorts of first reaction were searched. On a layer those were up to three sorts at what is left of the surface, and one attack on the inhibitor.", "known_errors": "Such calculations failed our test of whether they predict a measured selectivity. A kinetic rule, which we fixed beforehand, turned their energies into a call of growth on one surface, on the other, or with no selectivity. It was right for 22 of 50 published cases (44%), where always saying “no selectivity” is right for 25. Of the 25 selective cases it got 6 and had 3 backwards, and it called 9 of the other 25 selective. Where all the functionals agreed it was right for 19 of 38. On 24 further cases it got 11, as does that same guess. This tests the slabs, the energies and that rule together, and says nothing of any one energy's accuracy. The simpler comparisons of rates that are given here weren't tested themselves, and neither they nor the methods' agreement should be read as a forecast of whether or where a film grows. Each surface is one small, ideal patch, which is taken to stay as it is. A rate is that of the most reactive site that was found, however scarce, so a face with few such sites can seem as reactive as one with many. Steps, grain boundaries, dirt, later reactions, the precursor's decomposition in the gas and the growth of nuclei are left out, so a ratio of first steps' rates isn't a film's selectivity. This method's transition states missed our check against measurements: r²SCAN+rVV10 put 18 of 19, mostly of small molecules on silicon and metals, lower against the gas than experiments do, and was off by 0.38 eV on average (76% of their mean size, or 3.7 decades in a rate at 250 °C), and rev-vdW-DF2 by 0.30 eV (59%). A second check judged r²SCAN+rVV10's mean errors by pass marks that we fixed beforehand. Its measurements are mostly of small molecules, and its desorptions mostly of weakly bound ones, near 200 K. The 55 free-energy barriers to desorption from metals were 22% off, mostly too high, which passes, but is no better than guessing one value for all (rev-vdW-DF2 was 30% off, mostly too low, and misses). Without Au and Ag r²SCAN+rVV10's error is 32%, which would miss. The 31 on bare oxides and graphite were 18% off, which passes (rev-vdW-DF2 was 29% off, and misses). The 20 prefactors of desorption were 1.5 decades off, mostly too high, which only just passes, but is no better than guessing one value for all. The 16 free-energy barriers to a first reaction on metals were 26% off, mostly too low, which misses (rev-vdW-DF2 was 26% off, mostly too low, and misses). The 14 free-energy barriers to a layer's decomposition on metals were 51% off, mostly too high, which misses, and is no better than guessing one value for all (rev-vdW-DF2 was 50% off, and misses). The worst was four times too high, in a perfect layer that left its fragments no free site, and 3 more layers gave no value. The 10 chances that a precursor reacts at a collision were 4.2 decades off, too high in 8, which misses, and is no better than guessing one value for all (rev-vdW-DF2 was 4.0 decades off, too high in 8, and misses). About half of those references are our estimates from the dose that saturates a face, whereas the calculation is for its best site. The 12 chances that H₂ or CH₄ reacts at a collision with a metal were 1.6 decades off, too high in 12, which passes (rev-vdW-DF2 was 1.0 decades off, too high in 10, and passes). The 43 full layers' densities were 27% off, which misses. On metals the outcome was right for 42 of 43 molecules that react on heating, and 18 of 27 that leave whole, which misses. Another 5 of its slowest cases hadn't ended. No rate was checked for a precursor of Mo, Ru or Hf, on a native oxide, or for any precursor on a layer. The Si₃N₄ slab isn't in its lowest form. The values here count from the slab as it was prepared, unless they say otherwise.", "definitions": "Energies are electronic ones, in eV, with no zero-point term. A binding energy, a top and a reaction energy count from the surface and the molecule apart, and are negative where they lie lower. A reaction's top is its highest saddle, or what stands in for one, and its products may lie higher still. Its barrier is that top above the whole molecule's bound state, as it's given. No barrier was searched between that state and the gas or a path's start, so the desorption barrier is taken as the binding's size. A reaction's values are those of the site where its path was followed, and its product may lie lower at another. A table of the fastest reaction's rates takes each method's own fastest at each temperature. But on a layer each reaction's way in from the gas was followed too, and gives the top where it's the harder step. A layer's loss counts from the intact layer, with any co-reactant apart. It's that of one of the better-held molecules, so a weaker one may go sooner, and the last ones later. A method that has no value for it is given r²SCAN+rVV10's in the fates. Those and the uptakes are a freshly dosed layer's, before any co-reactant. A star marks what is bound to the surface, and ·H a molecule or ligand that has taken up a hydrogen.", "rates": {"about": "Rates are by transition-state theory, from each named method's energies on r²SCAN+rVV10's structures, with a value for each temperature. The spread is the range of the methods' logarithms. rev-vdW-DF2 and optB88-vdW are close kin, so their agreement shows little. Gases are ideal, with their translation, rigid rotation, symmetry number and spin. Calculated vibrations are r²SCAN+rVV10's harmonic ones, of the whole molecule and of the surface's light atoms that it engages. A small imaginary one counts as real, and any under 50 cm⁻¹ is raised to that. Estimated vibrations come from a rule of ours, which turns a gas's rigid motions into soft vibrations and is fitted to calculated ones, so their prefactors are only typical ones. On 919 calculated states, most of them outside that fit, it misses the free energy's thermal part by 12% on average (about 13-fold in a rate at 280 °C), and by far more with bulky ligands, so it's shifted to match a like calculated state where there is one. For a bulky precursor that is bonded or reacting on an insulator's layer, that shift instead comes from fits of ours to how tightly its structure is held, made on about 4,000 calculated states. With each face left out in turn, they miss those states' thermal part by 5% on average (about threefold in a rate at 250 °C). They're less sure in the most crowded states, and at a top that is no saddle. On a conductor's layer the same fits are used, and are less sure, since they were made on insulators. They're corrected there by half of their mean miss on the clean face, for that precursor or else for others. Every site is taken to cover 0.2 nm², to match the calculated one, to ignore its neighbours and to trap each molecule that strikes it while it's empty. Desorption follows from that by detailed balance. “At once” marks a constant over kT/h, about 10¹³ s⁻¹, where this theory fails and no spread is given. A reaction's rate is how fast an unreacted site is converted for good, if that were its only reaction. A product can fall back until its by-product leaves, or until a further step uses it up, which is assumed to take a second. Only the time that a site spends unreacted is counted, so a rate can exceed that step's. A layer's group that leaves as a molecule counts as lost only once it's in the gas. An H atom that splits off an arriving molecule on a metal is assumed not to return. The rate includes the wait for a molecule, so it can't exceed the collisions, and methods that all reach that limit may still differ on the barrier. Tunnelling, other conformers and a weakly bound molecule's free gliding are left out, so the spread isn't the whole error. These are single steps on an ideal face, and not rates of growth.", "celsius": [150, 250, 350], "pressures_Pa": {"precursor": 10, "inhibitor": 100, "co-reactant": 100}}, "surfaces": {"W(110)": {"is": "bare W(110)", "work_function_eV": {"r²SCAN+rVV10": 4.99}}, "Si₃N₄": {"is": "amorphous Si₃N₄ with 4.3 NH₂ and 4.3 NH per nm²", "note": "This is one patch of 1.2 nm² of one glass, whose sites differ from each other and from other patches'. Its top has tetrahedra that share an edge, which may be unusually reactive.", "slab's_band_edges_from_the_vacuum_eV": {"r²SCAN+rVV10": {"highest_filled": -4.53, "lowest_empty": -0.76}, "HSE06-D3(BJ)": {"highest_filled": -5.15, "lowest_empty": -0.75}}}}, "precursor_on_the_clean_surfaces": {"W(110)": {"cell": "1.13 nm², 64 atoms before the gas, 3×3 k-points and 510 eV", "doubts": ["Some of these results are doubtful; see the notes after them."], "whole_molecule": {"held_by": "3 bonds between its Si and the face's W, 2 bonds between its H and the face's W and 1 bond between its N and the face's W", "shortest_distances_Å": {"its Si to the face's W": 2.54, "its H to the face's W": 1.81, "its N to the face's W": 2.34}, "its_most_stretched_bond": "Si–H, by 14%", "bader_charge_of_the_bound_molecule_e": -0.63, "binding_energy_eV": {"r²SCAN+rVV10": -4.07, "rev-vdW-DF2": -3.5, "optB88-vdW": -3.4, "spread": "0.67 eV (16%)"}, "vibrations": "calculated", "desorption": {"log10_prefactor_per_second_at_250_C": 20.8, "log10_rate_constant_per_second": {"r²SCAN+rVV10": [-27.4, -18.1, -11.9], "rev-vdW-DF2": [-20.7, -12.7, -7.4], "optB88-vdW": [-19.5, -11.8, -6.6], "spread": [7.9, 6.3, 5.3]}}}, "fastest_reaction_by_r²SCAN+rVV10_at_250_C": {"equation": "SiH₂(NEt₂)₂ → SiH(NEt₂)₂* + H*", "doubts": ["Some of these results are doubtful; see the notes after them."], "sort": "scission of its Si–H bond", "lengths_at_its_top_Å": {"Si–H, parting": 2.05}, "bader_charge_of_the_gas's_atoms_at_its_end_e": -0.93, "vibrations": "calculated", "log10_prefactor_per_second_at_250_C": 13.4, "notes_on_the_results": {"doubts": ["By r²SCAN+rVV10 at 250 °C its H could return within a second, so its rate holds only if that H is carried off."]}}, "other_reactions": [{"equation": "SiH₂(NEt₂)₂ → SiH₂(NEt₂)* + NEt₂*", "doubts": ["Some of these results are doubtful; see the notes after them."], "notes_on_the_results": {"doubts": ["At 250 °C its product mostly falls back.", "On its path the molecule comes near its periodic image, so the values include that contact."]}}], "notes_on_the_results": {"doubts": ["The bound molecule comes within 2.5 Å of its periodic image, so its energy includes that contact."]}}, "Si₃N₄": {"cell": "2.33 nm², 210 atoms before the gas, 1×1 k-points and 510 eV", "whole_molecule": {"held_by": "1 hydrogen bond between its N and the face's H", "shortest_distances_Å": {"its N to the face's H": 2.17}, "bader_charge_of_the_bound_molecule_e": 0.0, "binding_energy_eV": {"r²SCAN+rVV10": -0.91, "rev-vdW-DF2": -0.81, "optB88-vdW": -1.12, "HSE06-D3(BJ)": -1.01, "ωB97M-V": -1.02, "spread": "0.31 eV (34%)"}, "vibrations": "calculated", "desorption": {"log10_prefactor_per_second_at_250_C": 18.9, "log10_rate_constant_per_second": {"r²SCAN+rVV10": [9.3, 11.2, 12.4], "rev-vdW-DF2": [10.6, 12.2, "at once"], "optB88-vdW": [6.8, 9.1, 10.7], "HSE06-D3(BJ)": [8.1, 10.2, 11.6], "ωB97M-V": [8.0, 10.1, 11.5], "spread": [3.8, 3.1, null]}}}, "fastest_reaction_by_r²SCAN+rVV10_at_250_C": {"equation": "N–H* + SiH₂(NEt₂)₂ → N–SiH₂(NEt₂)* + HNEt₂", "sort": "exchange of its NEt₂ with the face's N–H", "lengths_at_its_top_Å": {"N–H, parting": 1.31, "H–N, forming": 1.34, "Si–N, forming": 1.91}, "reaction_energy_with_the_by_product_in_the_gas_eV": {"r²SCAN+rVV10": -0.56, "rev-vdW-DF2": -0.51, "optB88-vdW": -0.61, "HSE06-D3(BJ)": -0.7, "ωB97M-V": -0.61, "spread": "0.19 eV (34%)"}, "desorption_barrier_of_the_by_product_eV": {"r²SCAN+rVV10": 0.33, "rev-vdW-DF2": 0.3, "optB88-vdW": 0.44, "HSE06-D3(BJ)": 0.39, "ωB97M-V": 0.36, "spread": "0.14 eV (42%)"}, "vibrations": "calculated", "log10_prefactor_per_second_at_250_C": 11.5}, "other_reactions": [{"equation": "N–H* + SiH₂(NEt₂)₂ → N–SiH(NEt₂)₂* + H₂", "r²SCAN+rVV10": {"reaction_energy_with_the_by_product_in_the_gas_eV": -0.86, "the_same_with_the_product_settled_to_a_lower_form_which_the_rates_do_not_use_eV": -1.39}}]}}, "inhibitor_on_the_clean_surfaces": {"W(110)": {"cell": "1.13 nm², 64 atoms before the gas, 3×3 k-points and 510 eV", "whole_molecule": {"held_by": "1 bond between its N and the face's W", "shortest_distances_Å": {"its N to the face's W": 2.41}, "its_most_stretched_bond": "Si–N, by 6%", "bader_charge_of_the_bound_molecule_e": -0.08, "binding_energy_eV": {"r²SCAN+rVV10": -1.38, "rev-vdW-DF2": -1.11, "optB88-vdW": -1.14, "spread": "0.27 eV (20%)"}, "vibrations": "calculated", "desorption": {"log10_prefactor_per_second_at_250_C": 19.1, "log10_rate_constant_per_second": {"r²SCAN+rVV10": [3.1, 6.2, 8.3], "rev-vdW-DF2": [6.4, 8.8, 10.5], "optB88-vdW": [6.1, 8.6, 10.2], "spread": [3.3, 2.6, 2.2]}}}, "fastest_reaction_by_r²SCAN+rVV10_at_250_C": {"equation": "SiMe₃(NMe₂) → C₅H₁₄NSi* + H*, by C–H scission", "doubts": ["Some of these results are doubtful; see the notes after them."], "sort": "scission of one of its C–H bonds", "lengths_at_its_top_Å": {"C–H, parting": 1.39}, "bader_charge_of_the_gas's_atoms_at_its_end_e": -1.13, "vibrations": "calculated", "log10_prefactor_per_second_at_250_C": 12.1, "notes_on_the_results": {"doubts": ["Its reaction energy is that of a lower form of the product, to which no way was calculated."]}}, "other_reactions": [{"equation": "SiMe₃(NMe₂) → SiMe₃* + NMe₂*", "doubts": ["Some of these results are doubtful; see the notes after them."], "notes_on_the_results": {"doubts": ["No path was found.", "On its path the molecule comes near its periodic image, so the values include that contact."]}}]}, "Si₃N₄": {"cell": "1.16 nm², 105 atoms before the gas, 1×1 k-points and 510 eV", "whole_molecule": {"held_by": "1 hydrogen bond between its N and the face's H", "shortest_distances_Å": {"its N to the face's H": 2.12}, "bader_charge_of_the_bound_molecule_e": 0.01, "binding_energy_eV": {"r²SCAN+rVV10": -0.71, "rev-vdW-DF2": -0.63, "optB88-vdW": -0.85, "HSE06-D3(BJ)": -0.76, "ωB97M-V": -0.79, "spread": "0.22 eV (31%)"}, "vibrations": "calculated", "desorption": {"log10_prefactor_per_second_at_250_C": 17.7, "log10_rate_constant_per_second": {"r²SCAN+rVV10": [10.6, 12.0, 12.9], "rev-vdW-DF2": [11.5, 12.8, "at once"], "optB88-vdW": [9.0, 10.7, 11.8], "HSE06-D3(BJ)": [10.0, 11.5, 12.5], "ωB97M-V": [9.7, 11.3, 12.3], "spread": [2.5, 2.1, null]}}}, "fastest_reaction_by_r²SCAN+rVV10_at_250_C": {"equation": "N–H* + SiMe₃(NMe₂) → N–SiMe₃* + HNMe₂", "sort": "exchange of its NMe₂ with the face's N–H", "lengths_at_its_top_Å": {"N–H, parting": 1.58, "H–N, forming": 1.1, "Si–N, forming": 2.41}, "reaction_energy_with_the_by_product_in_the_gas_eV": {"r²SCAN+rVV10": -0.42, "rev-vdW-DF2": -0.34, "optB88-vdW": -0.43, "HSE06-D3(BJ)": -0.54, "ωB97M-V": -0.44, "spread": "0.20 eV (48%)"}, "desorption_barrier_of_the_by_product_eV": {"r²SCAN+rVV10": 0.5, "rev-vdW-DF2": 0.45, "optB88-vdW": 0.59, "HSE06-D3(BJ)": 0.53, "ωB97M-V": 0.55, "spread": "0.14 eV (28%)"}, "vibrations": "calculated", "log10_prefactor_per_second_at_250_C": 11.4}}}, "inhibitor_layers": {"W(110)": {"form": "a layer of SiC₅H₁₄N from SiMe₃(NMe₂), held by C–W and N–W bonds (SiMe₃(NMe₂) → SiC₅H₁₄N* + ½ H₂)", "molecules_in_the_cell": 3, "molecules_per_nm2": 2.0, "height_Å": 5.4, "bonds_to_the_face": {"Si–W": {"for_each_molecule": 0.3, "mean_Å": 3.18}, "C–W": {"for_each_molecule": 2.3, "mean_Å": 2.36}, "N–W": {"for_each_molecule": 1.0, "mean_Å": 2.4}}, "share_of_the_face_hidden_from_above": 0.84, "widest_opening_from_above_Å": 1.4, "widest_opening_with_one_missing_Å": 7.0, "energy_of_adding_the_first_eV": {"r²SCAN+rVV10": -1.63, "rev-vdW-DF2": -1.39, "optB88-vdW": -1.34, "spread": "0.29 eV (18%)"}, "loss_by_heat": {"equation": "C₅H₁₄NSi* → CH₂* + C₄H₁₂NSi*", "doubts": ["Only the scission of one of each molecule's Si–C bonds was searched. Its other bonds may part far sooner.", "Some of these results are doubtful; see the notes after them."], "vibrations": "calculated and estimated", "log10_rate_of_crossing_its_top_per_molecule_per_second": {"r²SCAN+rVV10": [10.7, 11.0, 11.3], "rev-vdW-DF2": [10.5, 10.9, 11.1], "optB88-vdW": [9.7, 10.2, 10.6], "spread": [1.0, 0.8, 0.7]}, "notes_on_the_results": {"doubts": ["By r²SCAN+rVV10 at 250 °C its product mostly falls back, so its rate of crossing is an upper limit on its decomposing by this path.", "In C₅H₁₄NSi* → CH₂* + C₄H₁₂NSi* nothing was followed to the gas. Its products lie where the path ended, which may be far above their lowest places. So the molecule may decompose nearly as fast as it crosses that top."]}}, "loss_by_H₂O": {"equation": "C₅H₁₄NSi* + H₂O → SiMe₃(NMe₂) + OH*", "doubts": ["Some of these results are doubtful; see the notes after them."], "reaction_energy_with_the_by_product_in_the_gas_eV": {"r²SCAN+rVV10": 0.43, "rev-vdW-DF2": 0.32, "optB88-vdW": 0.3, "spread": "0.13 eV (30%)"}, "the_same_with_the_product_settled_to_a_lower_form_which_the_rates_do_not_use_eV": {"r²SCAN+rVV10": 0.1, "rev-vdW-DF2": 0.02, "optB88-vdW": 0.02, "spread": "0.08 eV (80%)"}, "vibrations": "calculated", "log10_rate_per_molecule_per_second": {"r²SCAN+rVV10": [-1.4, -0.8, -0.4], "rev-vdW-DF2": [-1.6, -1.0, -0.5], "optB88-vdW": [-0.6, -0.1, 0.2], "spread": [1.0, 0.9, 0.7]}, "notes_on_the_results": {"doubts": ["The layer is crowded, in that its weakest molecule gains 0.3 eV less than a lone one in r²SCAN+rVV10. Any one molecule's loss can relieve that, so a fast loss may only thin the layer."]}}}, "Si₃N₄": {"no_layer": "No layer was built, since by r²SCAN+rVV10 the whole molecule leaves within a second even at 100 °C, and no reaction that was found would leave a lasting product within an hour at 1 kPa and up to 400 °C."}}, "precursor_on_a_layer_with_one_molecule_missing": {"W(110)": {"note": "These take the layer as given, though r²SCAN+rVV10 doesn't show it to stay at 150 or 250 or 350 °C.", "cell": "1.48 nm², with 126 atoms in the slab and its layer, 2×2 k-points and a cutoff of 510 eV", "not_searched": ["No further reaction was searched, since in the learned potential the precursor reacts freely with the face itself."], "whole_molecule": {"held_by": "bonding of its Si to the face's W, bonding of its H to the face's W and bonding of its N to the face's W", "shortest_distances_Å": {"its H to the face's W": 1.82, "its Si to the face's W": 2.49}, "height_of_its_Si_above_the_undisturbed_layer's_highest_heavy_atom_Å": -2.7, "bader_charge_of_the_bound_molecule_e": -0.73, "binding_energy_eV": {"r²SCAN+rVV10": -3.65, "rev-vdW-DF2": -3.18, "optB88-vdW": -3.23, "spread": "0.47 eV (13%)"}, "vibrations": "estimated", "desorption": {"log10_prefactor_per_second_at_250_C": 20.2, "log10_rate_constant_per_second": {"r²SCAN+rVV10": [-22.5, -14.3, -8.8], "rev-vdW-DF2": [-16.9, -9.8, -5.0], "optB88-vdW": [-17.5, -10.2, -5.4], "spread": [5.6, 4.5, 3.8]}}}, "fastest_reaction_by_r²SCAN+rVV10_at_250_C": {"equation": "SiH₂(NEt₂)₂ → SiH(NEt₂)₂* + H*", "doubts": ["Some of these results are doubtful; see the notes after them."], "sort": "scission of its Si–H bond", "lengths_at_its_top_Å": {"Si–H, parting": 2.01}, "vibrations": "estimated", "log10_prefactor_per_second_at_250_C": 12.7, "notes_on_the_results": {"doubts": ["By r²SCAN+rVV10 at 250 °C its H could return within a second, so its rate holds only if that H is carried off."]}}, "other_reactions": [{"equation": "SiH₂(NEt₂)₂ → its products* (Si–H parted)", "doubts": ["Some of these results are doubtful; see the notes after them."], "notes_on_the_results": {"doubts": ["No barrier was found.", "At 250 °C its product mostly falls back.", "That nothing hinders its way from the gas is the learned potential's finding alone."]}}]}}, "comparison": {"about": "These are calculated steps on ideal slabs, and no forecast of whether or where a film grows, even where the methods agree. A rule that we built on such steps called 22 of 50 published cases of selective deposition rightly (44%), where always saying “no selectivity” gets 25. What follows comes from the same states as the rates above. The precursor's uptake is how often an empty site gains it for at least a second. Where the bound molecule stays that long, every collision is assumed to count, less any that a calculated saddle before that state turns back. Otherwise it's the collisions times the chance of its likeliest reaction that leaves its central atom there. It has a range where a product can fall back or carry that atom off, or where the whole molecule, if it ignored its neighbours, would fill most sites but leaves within a second, as the further step that uses that state up takes a second or no time. Where r²SCAN+rVV10 has a by-product leave within that second, its calculated exit is the further step, and gives no range. By our own criterion the inhibitor stays where a lone molecule takes the layer's form within 100 s at 100 Pa, and then can't return to the gas within a second. A form that loses an H to a metal, or an acidic one to a bare metallic nitride's N or a metal's adsorbed O (whose hop to the metal is assumed), stays instead unless it's over 0.2 eV uphill in free energy, with that H adsorbed or gone as H₂ at 0.1 Pa, and always where we lack the H's energy. The layer is then taken to be complete, unless heat removes one of its molecules, or takes one over the top of a scission on a metal (other than a β hydrogen's), within a second, which may only thin it, and the precursor then has no rate. Nor has it where a form that wouldn't last crosses such a top, or loses one of two fragments other than H, sooner than it returns to the gas. Otherwise, where no form stays the surface is taken to be clean, though a few molecules may still break there, and where only another form does, whose layer wasn't calculated, the precursor has no rate. A layer is full by our own cut-off on what a further molecule gains, and a missing molecule's site is as it was before the inhibitor came. Further bonds, cross-links and reactions of a molecule's leftover ligands are left out, and only a few sorts of loss were searched. A form that has given off a by-product is assumed not to return, though on a hydroxylated oxide it might, by taking a neighbouring OH's proton.", "the_inhibitor's_fate": {"W(110)": {"note": "These leave out a possible way of decomposing, which wasn't searched.", "r²SCAN+rVV10": ["thins or decomposes", "thins or decomposes", "thins or decomposes"], "rev-vdW-DF2": ["thins or decomposes", "thins or decomposes", "thins or decomposes"], "optB88-vdW": ["thins or decomposes", "thins or decomposes", "thins or decomposes"]}, "Si₃N₄": {"r²SCAN+rVV10": ["reacts too slowly to stay", "reacts too slowly to stay", "reacts too slowly to stay"], "rev-vdW-DF2": ["reacts too slowly to stay", "reacts too slowly to stay", "reacts too slowly to stay"], "optB88-vdW": ["reacts too slowly to stay", "reacts too slowly to stay", "reacts too slowly to stay"], "HSE06-D3(BJ)": ["reacts too slowly to stay", "reacts too slowly to stay", "reacts too slowly to stay"], "ωB97M-V": ["reacts too slowly to stay", "reacts too slowly to stay", "reacts too slowly to stay"]}}, "log10_of_the_precursor's_uptake_on_W(110)_over_that_on_Si₃N₄": {"without the inhibitor": {"r²SCAN+rVV10": [13.0, 11.9, 11.2], "rev-vdW-DF2": [13.5, 12.4, 11.6], "optB88-vdW": [11.4, 10.7, 10.1], "spread": [2.1, 1.7, 1.5]}}, "at_250_C": {"the inhibitor": "By r²SCAN+rVV10, on W(110) the inhibitor thins or decomposes, and on Si₃N₄ it reacts too slowly to stay. On W(110) heat breaks up a better-held molecule of the layer in very roughly 10^-11 s (C₅H₁₄NSi* → CH₂* + C₄H₁₂NSi*, -0.3 eV), though its fragments may rejoin. What that leaves can differ from the calculated gap. On W(110) H₂O removes a better-held molecule of the layer in about 10^1 s (C₅H₁₄NSi* + H₂O → SiMe₃(NMe₂) + OH*, +0.4 eV), which may only thin it, as it's crowded. What that leaves can differ from the calculated gap.", "without the inhibitor": "By r²SCAN+rVV10, on W(110) the precursor binds by 4.1 eV and stays, and is assumed to be taken up at every collision, which is an upper limit, as any barrier on its way in is left out. On Si₃N₄ the precursor is taken up by reacting (N–H* + SiH₂(NEt₂)₂ → N–SiH₂(NEt₂)* + HNEt₂), at about 10^-8 s⁻¹. Its calculated uptake is at least tenfold faster on W(110) by all 3 methods."}}, "run_times": {"about": "Measured hours of all the calculations that this pair draws on, most of which other records share. A card is a GPU.", "programs": ["dft", "dft", "PET-MAD-S 1.6.0", "dft-python", "simple-dftd3 1.7"], "r²SCAN+rVV10": {"core_hours": 1860.96}, "rev-vdW-DF2": {"core_hours": 151.78}, "optB88-vdW": {"core_hours": 154.3}, "HSE06-D3(BJ)": {"core_hours": 71.72, "card_hours": 0.02}, "ωB97M-V": {"core_hours": 123.01, "card_hours": 0.07}, "searches, and other runs": {"core_hours": 569.67, "card_hours": 0.21}}}